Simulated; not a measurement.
{"formula": "Cr2O3", "space_group": "R-3c", "property": "surface energy and band edges", "of": {"face": "(0 0 0 1)", "termination": "Cr, with 3 O at 0.94 Å beneath it as cut"}, "method": {"name": "r²SCAN+U (U = 1 eV on Cr) on a slab, with HSE06 for the band edges that are marked so", "program": "dft", "known_error": "Magnets with a gap are untested, and on ten faces of other crystals ionisation energies were on average 0.8 eV too low in r²SCAN and 0.4 eV off in HSE06, and up to 1.7 and 1.1 too low. No slab in those tests had a U."}, "notes": ["The slab was started in the crystal's magnetic order, and no other was tried at the face.", "The band edges are the crystal's own, and leave out the face's states in the gap.", "The moments are sizes, for each element's outermost atoms, however deep those lie. Each is within a sphere whose radius is about 0.4 of its atom's shortest bond, so a change in that bond at the face changes the value by that alone.", "The cut breaks 28.1 Cr–O (2.02 Å) bonds per nm², for the two new faces together.", "With a U, the d or f electrons at a face may have several states, and no other was sought.", "The slab is bare and stoichiometric. A learned potential (PET-OMat) chose its cut and starting positions, from which r²SCAN+U relaxed it, with its middle held. A reconstruction may have been missed.", "The remaining notes are on the crystal's structure and ground state.", "In our tests on oxides, the gap in r²SCAN with a U missed measured ones by 0.5 eV on average, and was about as often too wide as too narrow.", "r²SCAN+U can choose the wrong magnetic order, or give one to a crystal that really has none."], "structure": {"cell": {"a": 4.967, "c": 13.635}, "sites": [["Cr", "12c", 0, 0, 0.1525], ["O", "18e", 0.3057, 0, 0.25]], "relaxed_in": "r²SCAN+U (U = 1 eV on Cr)", "starting_structure": "a measured one from the Crystallography Open Database", "slab": {"atoms": 50, "thickness_A": 22.7, "surface_cell": {"a": 4.97, "b": 4.97, "gamma": 120.0}}}, "values": {"surface_energy_J_per_m2": 1.91, "ionisation_energy_eV": 5.09, "electron_affinity_eV": 2.06, "ionisation_energy_hse06_eV": 5.78, "electron_affinity_hse06_eV": 1.26, "gap_at_face_eV": 1.87, "filled_surface_states_above_valence_top_eV": 0.41, "empty_surface_states_below_conduction_bottom_eV": 0.75, "tensile_surface_stress_averaged_over_directions_N_per_m": -1.0, "outer_atoms_move_out_from_slab_middle_A": {"Cr": -0.49}, "moment_within_spheres_of_topmost_atoms_μB": {"Cr": 2.17}, "their_moment_within_spheres_in_the_crystal_μB": {"Cr": 2.4}}, "measured": ["Measured on Cr2O3 (R-3c): electron affinity 3.93 eV."], "ground_state": {"method": "r²SCAN+U", "program": "dft", "energy_above_hull_meV_per_atom": 0, "magnetic_order": "antiferromagnetic"}, "run_times": {"this_property": ["The learned potential PET-OMat, first guess at the structure, which DFT may not use (10 atoms): 9 s on 4 vCPUs (Intel Xeon).", "The learned potential PET-OMat, screening and relaxations of candidate slabs, 3 runs (at most 96 atoms): from 40 s (1 face) to 4.1 min (13 faces) on 16 vCPUs (AMD EPYC), summing to 5.6 min.", "r²SCAN+U relaxation in a fixed cell (30 atoms, 12 k-points, spin-polarised, cell with vacuum, 4 steps): 28 s on 16 vCPUs (Intel Xeon).", "r²SCAN+U single point, 3 runs (spin-polarised): from 8 s (10 atoms, 150 k-points) to 88 s (30 atoms, 20 k-points, cell with vacuum) on 4 vCPUs, summing to 2.0 min.", "r²SCAN+U relaxation in a fixed cell, 8 runs (spin-polarised, cell with vacuum): from 15 s (50 atoms, 16 k-points, 3 steps) to 6.0 min (100 atoms, 32 k-points, 5 steps) on 16 vCPUs, summing to 16 min.", "r²SCAN+U single point, 10 runs (spin-polarised): from 7 s (30 atoms, 25 k-points, cell with vacuum) to 22 min (100 atoms, 66 k-points, cell with vacuum) on 16 vCPUs, summing to 41 min.", "r²SCAN+U single point, 3 runs (spin-polarised): from 31 s (10 atoms, 120 k-points) to 50 s (30 atoms, 9 k-points, cell with vacuum) on 4 vCPUs (Intel Xeon), summing to 2.0 min.", "r²SCAN+U single point with band energies, 3 runs (50 atoms, spin-polarised, cell with vacuum): from 43 s (25 k-points, bands at 14 k-points) to 3.4 min (20 k-points, bands at 38 k-points) on 16 vCPUs, summing to 6.1 min.", "r²SCAN+U single point with band energies, 2 runs (10 atoms, bands at 1 k-point, spin-polarised): 10 s (4×4×4 k-mesh) and 11 s (108 k-points) on 4 vCPUs (Intel Xeon).", "HSE06 single point with band energies (10 atoms, 4×4×4 k-mesh, bands at 3 k-points, spin-polarised): 18 s on 16 vCPUs (AMD EPYC).", "HSE06 single point, 4 runs (spin-polarised, cell with vacuum): from 55 s (30 atoms, 9 k-points) to 19 min (60 atoms, 15 k-points) on 16 vCPUs, summing to 24 min.", "Together these used 25 vCPU-hours.", "These runs were for 4 cuts of its faces together."]}}